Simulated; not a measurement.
{"formula": "Li4MnPdO6", "space_group": "C2", "property": "magnetic ground state among collinear orders", "method": {"name": "r²SCAN+U (U = 1.7 eV on Mn)", "program": "dft", "known_error": "On oxides and halides with a U in our tests, it told rightly whether a magnet has a net moment or is an antiferromagnet in 158 of 184, missed measured ordered moments by 0.3 μB on average, and gave an order to 10 of 11 that really have none. Its competing phases and elements may have used any of our builds. Put on one zero, their energies agreed within 0.13 meV per atom in nine of ten, but about one magnetic run in fifty ended in another state."}, "notes": ["The moments are spins alone, and a site's is that within a sphere whose radius is about 0.4 of its atom's shortest bond.", "In our tests on oxides, the gap in r²SCAN with a U missed measured ones by 0.5 eV on average, and was about as often too wide as too narrow."], "caution": "Some of these results are doubtful; see the notes after them.", "values": {"magnetic_order": "ferromagnetic", "kind_of_order_is_decided_in_this_method": false, "net_moment_μB_per_formula_unit": 3.0, "magnetisation_T": 0.34, "site_moments_μB": {"Mn": 2.63}, "list_of_orders": [{"order": "parallel spins", "energy_meV_per_magnetic_atom": 0}, {"order": "spins opposed in none of the Mn–Mn pairs at 5.01 Å, all at 5.04 Å and all at 5.80 Å", "energy_meV_per_magnetic_atom": 0.0}, {"order": "spins opposed in 1/3 of the Mn–Mn pairs at 5.01 Å, half at 5.04 Å and half at 5.80 Å", "energy_meV_per_magnetic_atom": 0.9}, {"order": "spins opposed in 2/3 of the Mn–Mn pairs at 5.01 Å, none at 5.04 Å and all at 5.80 Å", "energy_meV_per_magnetic_atom": 1.7}]}, "structure": {"cell": {"a": 5.013, "b": 8.674, "c": 5.043, "beta": 109.51}, "sites": [["Li", "2a", 0, 0, 0], ["Li", "2a", 0, 0.3245, 0], ["Li", "2a", 0, 0.6616, 0], ["Li", "2b", 0, 0.1622, 0.5], ["Mn", "2b", 0, 0.4953, 0.5], ["Pd", "2b", 0, 0.8289, 0.5], ["O", "4c", 0.2257, 0.6552, 0.7318], ["O", "4c", 0.2373, 0.4899, 0.2724], ["O", "4c", 0.2422, 0.3417, 0.7297]], "relaxed_in": "r²SCAN+U (U = 1.7 eV on Mn)", "starting_structure": "a calculated one from the Open Quantum Materials Database"}, "ground_state": {"method": "r²SCAN+U", "program": "dft", "energy_above_hull_meV_per_atom": 5}, "notes_on_the_results": {"notes": ["By their coarse meshes of k-points, the list's energies can be several meV off.", "The magnetic order is undecided, since the lowest states are too close to rank with confidence. One of them has opposed spins and no net moment, and the values are for another.", "This is the lowest state found from eight collinear starts. The list's distances and energies, per Mn, are from rougher runs with fewer k-points, on the structure relaxed from parallel spins. With the full k-points, and relaxed only where that promised a gain, the best other state lies within 0.1 meV per Mn of it. The gap depends on the order: in r²SCAN+U and on the same k-points, another state, with opposed spins and no net moment, has a gap that is 0.11 eV wider. The list leaves out further states, from +1.9 up."]}}